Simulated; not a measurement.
{"formula": "V(CO3)2", "space_group": "P-1", "property": "relaxed structure and formation energy", "method": {"name": "r²SCAN+U+rVV10 (U = 1 eV on V)", "program": "dft", "known_error": "On layered crystals in our tests, it missed measured formation enthalpies by 0.08 eV per atom and volumes by 1.9% on average. Its competing phases and elements may have used any of our builds. Put on one zero, their energies agreed within 0.13 meV per atom in nine of ten, but about one magnetic run in fifty ended in another state."}, "notes": ["A learned potential took the relaxation's first steps, and DFT finished it. No distortion of lower symmetry was looked for, except any that an order of spins or orbitals brings, so the crystal may be unstable against one.", "The hull is built from a list of measured and predicted phases of these elements, in the same method. Most of those were relaxed by a learned potential and then loosely by DFT, which in a few left the potential's cell as it was.", "The energies of the metals with a U, and of O₂, F₂ and Cl₂, each have a shift that is fitted to measured formation enthalpies.", "A label such as O1 counts that element's sites, in the structure's order.", "The formation energy is relative to V's fitted energy, graphite and O₂'s fitted energy.", "Its gap is called direct or indirect in the zone of the magnetic cell, which is twice as large as the crystal's primitive cell and folds its bands.", "In our tests on six oxides and oxyhalides of Ti or V with one d electron, the gap in r²SCAN with a U was 0.1 to 0.7 eV too narrow in three, but about 0.8 too wide in the three whose measured gaps are only 0.1 to 0.2 eV.", "r²SCAN+U+rVV10 can choose the wrong magnetic order, or give one to a crystal that really has none.", "A U can give moments to a compound with one d electron that really has none, as it does the metal SrVO₃, and VO₂, whose ions really pair.", "With a U, an order of the d orbitals can distort a crystal far more than it really does."], "caution": "Some of these results are doubtful; see the notes after them.", "values": {"formation_energy_eV_per_atom": -1.702, "energy_above_hull_meV_per_atom": 68, "band_gap_eV": 1.13, "gap_is_direct": false, "least_direct_gap_eV": 1.32, "density_g_per_cm3": 3.13, "volume_Å3_per_atom": 10.07, "magnetic_order": "antiferromagnetic", "kind_of_order_is_decided_in_this_method": true, "net_moment_μB_per_formula_unit": 0.0, "dimensions_of_bonding": 2, "is_polar": false, "nearest_neighbours_Å": {"C–O": 1.26, "V–O": 1.87}, "neighbours": {"V": "6 O (2 at 1.87, 2 at 1.93 and 2 at 1.98 Å) [VO₆ octahedron]", "C": "3 O (1 at 1.26, 1 at 1.28 and 1 at 1.30 Å)", "O1": "1 C at 1.28 Å and 1 V at 1.93 Å (C–O–V 127°)", "O2": "1 C at 1.30 Å and 1 V at 1.87 Å (C–O–V 132°)", "O3": "1 C at 1.26 Å and 1 V at 1.98 Å (C–O–V 129°)"}, "lowest_mixture_of_other_formulas": [{"formula": "CO2", "space_group": "Pa-3", "share_of_atoms": 0.667, "formation_energy_eV_per_atom": -1.419, "structure_is_from": "the Materials Project"}, {"formula": "VO2", "space_group": "P2_1/c", "share_of_atoms": 0.333, "formation_energy_eV_per_atom": -2.473, "structure_is_from": "our own calculations"}], "energy_above_that_mixture_meV_per_atom": 68}, "structure": {"cell": {"a": 4.624, "b": 4.646, "c": 4.807, "alpha": 89.81, "beta": 89.73, "gamma": 61.4}, "sites": [["V", "1a", 0, 0, 0], ["C", "2i", 0.3282, 0.3448, 0.2269], ["O", "2i", 0.0784, 0.6317, 0.2357], ["O", "2i", 0.2758, 0.0936, 0.2209], ["O", "2i", 0.3812, 0.6981, 0.7712]], "relaxed_in": "r²SCAN+U+rVV10 (U = 1 eV on V)", "before_relaxation": {"source": "a calculated one from the Materials Project", "space_group": "R-3", "cell": {"a": 4.854, "c": 17.231}, "sites": [["V", "3a", 0, 0, 0], ["C", "6c", 0, 0, 0.3956], ["O", "18f", 0.039, 0.4441, 0.2691]]}}, "notes_on_the_results": {"notes": ["The crystal's relaxation began in space group R-3 with 9 atoms in the primitive cell, and didn't keep that symmetry.", "Through its 6 O, V shares corners with 6 C. Through its 3 O, C shares corners with 3 V.", "The strongest bonds, judged by their lengths, form layers, and the shortest contact between those is O–O at 3.02 Å.", "Another structure of this formula, one from the Materials Project in space group P2_1/c, lies 22 meV per atom below the crystal. That structure has a formation energy of −1.724 eV per atom and 10.3 Å³ per atom, and is listed with 18 atoms in its primitive cell. On its own mesh of k-points, that structure's gap is 1.1 eV in r²SCAN+U+rVV10 (a full calculation may find another magnetic order, and a gap that differs by about 1 eV).", "The pattern of the opposed spins is in doubt, since the order that was lowest in rougher runs seems to lack a change of structure by which the ground state gained.", "Occupations of the d shells' natural orbitals, out of 1 for each spin, with U = 1 eV on V: V, majority 0.98, 0.36, 0.28, 0.22, 0.20 and minority 0.30, 0.28, 0.17, 0.16, 0.10.", "The electrons with a U may settle in several states, and this is the lowest that a search found in this cell. The orbitals with a U have less symmetry than the starting structure, and the atoms were free to follow."]}, "run_times": {"relaxation_and_ground_state": ["The learned potential PET-OMat, first guess at the structure, which DFT may not use (9 atoms): 9 s on 4 vCPUs (Intel Xeon).", "r²SCAN+U+rVV10 single point, 9 runs (9 atoms): from 7 s (81 k-points, spin-polarised) to 23 s (100 k-points, spin-polarised) on 4 vCPUs (Intel Xeon), summing to 1.9 min.", "r²SCAN+U+rVV10 single point, 29 runs (spin-polarised): from 3 s (18 atoms, 32 k-points, light settings) to 52 s (36 atoms, 72 k-points, light settings) on 16 vCPUs, summing to 6.5 min.", "r²SCAN+U+rVV10 search for the lowest filling of the orbitals, 4 runs (spin-polarised, light settings): from 32 s to 2.6 min (both of those: 18 atoms, 18 k-points) on 4 vCPUs (Intel Xeon), summing to 5.3 min.", "r²SCAN+U+rVV10 relaxation, 21 runs (spin-polarised): from 6 s (9 atoms, 210 k-points, 2 steps) to 4.0 min (36 atoms, 128 k-points, 6 steps) on 16 vCPUs, summing to 15 min.", "r²SCAN+U+rVV10 single point, 2 runs (9 atoms, spin-polarised, light settings): 35 s (245 k-points) and 38 s (288 k-points) on 4 vCPUs (Intel Xeon).", "r²SCAN+U+rVV10 single point with band energies, 3 runs (18 atoms, 216 k-points, spin-polarised): from 15 s (bands at 187 k-points) to 41 s (bands at 67 k-points) on 16 vCPUs, summing to 77 s.", "Together these used 6.7 vCPU-hours."]}}